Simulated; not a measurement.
{"material": "YIr on In₂AsP(001)", "family": "metallic compounds on III–V and II–VI semiconductors", "design": {"semiconductor": "In2AsP", "face": "(001)", "contact": "YIr"}, "name": "YIr on In₂AsP(001)", "semiconductor": "In2AsP", "semiconductor_face": "(001)", "contact": "YIr", "contact_structure": "relaxed from COD 1523282", "contact_space_group": "Pm-3m", "spin": "none, so any magnetic order is left out", "terminating_element": null, "segregated_element": null, "method": "Periodic cells of alternating semiconductor and contact, each with two interfaces and its own orientation of the contact, which takes the strain. The learned potential PET-MAD chose each cell's endings and arrangement. Our DFT code then relaxed all but the semiconductor's middle in r²SCAN (PAW, 480 eV). A barrier joins r²SCAN's Fermi level to the bulk's HSE06 band edges through the electrostatic potential in that middle, with spin–orbit coupling in the valence edge. It and the interface energy are means of the cell's two interfaces. The interface energy is against the bulk semiconductor and the strained contact, whose strain energy is the learned potential's, at the chemical potentials given, which are in the middle of any range that is left free, and against the pure element for any added atoms. That with no reservoir has each cell at the potentials that favour it least, of those that the two crystals allow with the difference between the two mixed elements held as given. A relaxation has settled once its forces are under 0.12 eV/Å and the next step promises under 0.03 eV, or once they are under 0.35 eV/Å and two steps have gained under 0.03 eV.", "check_against_measurements": {"summary": "This method failed its comparison with measurements on such contacts. Against 47 published barriers of cleanly laid contacts on III–V crystals, nearly all pure metals and two on an antimony-covered face, it was 0.30 eV off (root mean square), and 0.19 eV too low on average. The difference between two contacts on one crystal was 0.22 eV off, which is worse than the 0.17 eV of predicting none, though the difference between two semiconductors under one metal did beat that. These compounds, the ordered alloys and interface energies are unchecked. So these values are this method's, and aren't known to be a real contact's.", "properties": {}}, "notes": ["arsenic's chemical potential is against its layers as r²SCAN relaxed them, which lie much further apart than in grey arsenic", "every interface is clean and at 0 K; the search lets the outer 3 to 4 Å of each crystal mix, which for a reactive metal can take up most or all of the contact, as that may be only 11 Å thick", "the search is short and can miss the lowest arrangement, and the barriers have no image lowering or band bending", "the k-mesh is shifted to leave out the zone's centre, so states at a band's very edge aren't sampled; a negative barrier means that the Fermi level lies in the band, and its size is rough", "VASP supplied the band edges' small steps from the k-mesh to the true extrema, and the spin–orbit shift", "the two mixed elements' chemical potentials differ as the energies of formation of InAs and InP do, or as nearly as the contact allows", "In₂AsP is an ordered crystal, which stands for the alloy with equal parts"], "caution": "Some of these results are doubtful; see the notes after them.", "electron_barrier_eV": -0.43, "hole_barrier_eV": 1.18, "hse06_band_gap_eV": 0.75, "interface_energy_J_per_m2": -0.38, "interface_energy_with_no_reservoir_J_per_m2": 0.64, "values_are": "means over the cells", "cells_without_a_result": 0, "barrier_standard_error_eV": 0.33, "barrier_standard_error_is": "from the difference between a cell's two interfaces", "chemical_potentials_against_the_elements_eV": {"In": -0.37, "As": -0.39, "P": -0.37, "Y": -0.88, "Ir": -0.88}, "cells": [{"contact_face": "(100)", "contact_strains_percent": [-1.7, -1.7], "area_angstrom2": 90.2, "formula": "As25In45Ir32P25Y43", "electron_barrier_eV": -0.43, "hole_barrier_eV": 1.18, "interface_energy_J_per_m2": -0.38, "rough_electron_barriers_at_the_semiconductors_upper_and_lower_faces_from_the_field_in_its_middle_eV": [-0.1, -0.76], "k_mesh": [4, 4, 1], "largest_force_eV_per_angstrom": 0.068, "relaxation_settled": true, "thickest_mixed_layer_angstrom": 2.3, "contact_atoms": 75, "contact_atoms_over_3.6_angstrom_from_the_semiconductors": 52, "structure_from_the_learned_potential": {"lattice_angstrom": [[-8.495, 4.248, 0.0], [-4.247, -8.496, 0.0], [3.678, 1.032, 45.595]], "species": ["Ir", "Ir", "Ir", "Ir", "Ir", "Ir", "Ir", "Ir", "Y", "Y", "Y", "Y", "Y", "Y", "Y", "Y", "P", "P", "P", "P", "P", "Y", "In", "Y", "In", "In", "In", "In", "As", "As", "As", "As", "As", "In", "In", "In", "In", "In", "P", "P", "P", "P", "P", "In", "In", "In", "In", "In", "As", "As", "As", "As", "As", "In", "In", "In", "In", "In", "P", "P", "P", "P", "P", "In", "In", "In", "In", "In", "As", "As", "As", "As", "As", "In", "In", "In", "In", "In", "P", "P", "P", "P", "P", "In", "In", "In", "In", "In", "As", "As", "As", "As", "As", "In", "In", "In", "In", "In", "P", "P", "P", "P", "P", "In", "In", "In", "In", "In", "Y", "As", "As", "As", "As", "As", "Y", "Y", "Y", "Y", "Y", "Y", "Y", "Y", "Ir", "Ir", "Ir", "Ir", "Ir", "Ir", "Ir", "Ir", "Y", "Y", "Y", "Y", "Y", "Y", "Y", "Y", "Ir", "Ir", "Ir", "Ir", "Ir", "Ir", "Ir", "Ir", "Y", "Y", "Y", "Y", "Y", "Y", "Y", "Y", "Ir", "Ir", "Ir", "Ir", "Ir", "Ir", "Ir", "Ir", "Y", "Y", "Y", "Y", "Y", "Y", "Y", "Y"], "cartesian_positions_angstrom": [[-8.205, -0.663, -17.66], [-10.335, -5.049, -17.592], [-3.933, -2.876, -17.575], [-7.106, -3.994, -17.604], [-11.386, -1.785, -17.574], [-5.023, 0.317, -17.517], [-6.084, -7.187, -17.501], [-9.294, 2.434, -17.396], [-9.186, -2.844, -16.11], [-6.124, -1.857, -16.058], [-8.207, -6.053, -15.914], [-5.019, -5.066, -15.901], [-12.342, -3.872, -15.777], [-10.38, 0.28, -15.774], [-7.093, 1.344, -15.768], [-3.028, -0.759, -15.696], [-9.258, 2.491, -14.573], [-9.952, -4.705, -14.219], [-4.334, -2.978, -14.13], [-8.258, -1.052, -14.029], [-4.391, -6.588, -13.418], [-10.301, -2.496, -12.618], [-4.039, 0.466, -12.538], [-6.237, -1.954, -12.435], [-8.437, 0.886, -12.113], [-0.218, -0.415, -12.082], [-4.272, -4.472, -11.996], [-8.63, -5.334, -11.986], [-6.517, -4.165, -10.595], [-10.523, -0.089, -10.616], [-6.247, 0.12, -10.601], [-2.285, -0.039, -10.544], [-10.688, -4.283, -10.477], [-6.368, 2.127, -8.87], [-10.612, -2.149, -8.897], [-6.362, -6.421, -8.972], [-6.367, -2.026, -8.933], [-2.145, -2.138, -8.97], [-8.495, -6.372, -7.501], [-8.495, -2.124, -7.501], [-4.247, -6.372, -7.501], [-4.247, -2.124, -7.501], [-8.495, 2.124, -7.501], [-8.495, -4.248, -6.048], [-8.495, 0.0, -6.048], [-4.247, -4.248, -6.048], [-4.247, 0.0, -6.048], [0.0, 0.0, -6.048], [-10.618, -4.248, -4.501], [-10.618, 0.0, -4.501], [-6.371, -4.248, -4.501], [-6.371, 0.0, -4.501], [-2.124, 0.0, -4.501], [-6.371, 2.124, -2.952], [-10.618, -2.124, -2.952], [-6.371, -6.372, -2.952], [-6.371, -2.124, -2.952], [-2.124, -2.124, -2.952], [-8.495, -6.372, -1.5], [-8.495, -2.124, -1.5], [-4.247, -6.372, -1.5], [-4.247, -2.124, -1.5], [-8.495, 2.124, -1.5], [-8.495, -4.248, -0.047], [-8.495, 0.0, -0.047], [-4.247, -4.248, -0.047], [-4.247, 0.0, -0.047], [0.0, 0.0, -0.047], [-10.618, -4.248, 1.5], [-10.618, 0.0, 1.5], [-6.371, -4.248, 1.5], [-6.371, 0.0, 1.5], [-2.124, 0.0, 1.5], [-6.371, 2.124, 3.048], [-10.618, -2.124, 3.048], [-6.371, -6.372, 3.048], [-6.371, -2.124, 3.048], [-2.124, -2.124, 3.048], [-8.495, -6.372, 4.501], [-8.495, -2.124, 4.501], [-4.247, -6.372, 4.501], [-4.247, -2.124, 4.501], [-8.495, 2.124, 4.501], [-8.495, -4.248, 5.954], [-8.495, 0.0, 5.954], [-4.247, -4.248, 5.954], [-4.247, 0.0, 5.954], [0.0, 0.0, 5.954], [-10.618, -4.248, 7.501], [-10.618, 0.0, 7.501], [-6.371, -4.248, 7.501], [-6.371, 0.0, 7.501], [-2.124, 0.0, 7.501], [-6.294, 2.113, 9.055], [-10.742, -2.107, 8.999], [-6.353, -6.397, 9.125], [-6.306, -2.122, 8.986], [-2.233, -2.119, 9.044], [-8.541, -2.443, 10.298], [-8.526, 2.038, 10.408], [-4.32, -1.778, 10.564], [-4.217, 1.928, 10.595], [-4.177, -6.187, 10.658], [-8.366, -0.281, 11.412], [-4.529, -3.901, 11.866], [-8.464, -4.44, 11.914], [-4.297, 0.111, 12.614], [-11.643, -2.503, 13.014], [-8.888, 2.487, 13.053], [-6.565, -3.985, 13.692], [-10.412, -5.044, 13.68], [-3.005, -2.885, 13.889], [-5.635, -7.68, 13.816], [-7.873, -0.345, 13.938], [-5.607, -1.781, 15.493], [-8.814, -2.91, 15.541], [-7.672, -6.121, 15.558], [-4.506, -5.013, 15.596], [-2.465, -0.829, 15.867], [-6.61, 1.418, 15.792], [-9.837, 0.242, 15.901], [-12.016, -3.935, 15.883], [-6.671, -3.945, 17.266], [-4.552, 0.293, 17.373], [-10.895, -1.859, 17.426], [-8.774, 2.399, 17.445], [-5.651, -7.066, 17.444], [-7.656, -0.85, 17.416], [-3.574, -2.938, 17.464], [-9.753, -4.992, 17.424], [-5.605, -1.856, 19.172], [-2.422, -0.779, 19.254], [-7.71, -6.071, 19.184], [-4.554, -5.022, 19.198], [-9.841, 0.27, 19.262], [-6.644, 1.342, 19.23], [-11.962, -3.96, 19.262], [-8.754, -2.911, 19.18], [-7.712, -0.784, 20.98], [-4.532, 0.286, 20.952], [-9.835, -5.026, 20.96], [-6.655, -3.968, 20.973], [-3.471, -2.91, 20.992], [-8.775, 2.403, 20.96], [-5.595, -7.152, 20.99], [-10.9, -1.849, 20.963], [-5.592, -1.844, 22.703], [-2.404, -0.781, 22.72], [-7.718, -6.087, 22.722], [-4.529, -5.035, 22.722], [-9.833, 0.273, 22.732], [-6.648, 1.348, 22.729], [-11.956, -3.97, 22.745], [-8.776, -2.912, 22.726], [-7.714, -0.788, 24.496], [-4.531, 0.293, 24.464], [-9.837, -5.019, 24.496], [-6.658, -3.969, 24.471], [-3.462, -2.919, 24.485], [-8.766, 2.404, 24.471], [-5.585, -7.153, 24.498], [-10.892, -1.864, 24.497], [-5.589, -1.846, 26.153], [-2.393, -0.778, 26.169], [-7.723, -6.071, 26.249], [-4.527, -5.05, 26.212], [-9.825, 0.261, 26.217], [-6.649, 1.373, 26.25], [-11.947, -3.979, 26.296], [-8.78, -2.928, 26.274]]}, "structure_relaxed_in_r2scan": {"lattice_angstrom": [[-8.495, 4.248, 0.0], [-4.247, -8.496, 0.0], [3.685, 1.026, 45.677]], "species": ["Ir", "Ir", "Ir", "Ir", "Ir", "Ir", "Ir", "Ir", "Y", "Y", "Y", "Y", "Y", "Y", "Y", "Y", "P", "P", "P", "P", "P", "Y", "In", "Y", "In", "In", "In", "In", "As", "As", "As", "As", "As", "In", "In", "In", "In", "In", "P", "P", "P", "P", "P", "In", "In", "In", "In", "In", "As", "As", "As", "As", "As", "In", "In", "In", "In", "In", "P", "P", "P", "P", "P", "In", "In", "In", "In", "In", "As", "As", "As", "As", "As", "In", "In", "In", "In", "In", "P", "P", "P", "P", "P", "In", "In", "In", "In", "In", "As", "As", "As", "As", "As", "In", "In", "In", "In", "In", "P", "P", "P", "P", "P", "In", "In", "In", "In", "In", "Y", "As", "As", "As", "As", "As", "Y", "Y", "Y", "Y", "Y", "Y", "Y", "Y", "Ir", "Ir", "Ir", "Ir", "Ir", "Ir", "Ir", "Ir", "Y", "Y", "Y", "Y", "Y", "Y", "Y", "Y", "Ir", "Ir", "Ir", "Ir", "Ir", "Ir", "Ir", "Ir", "Y", "Y", "Y", "Y", "Y", "Y", "Y", "Y", "Ir", "Ir", "Ir", "Ir", "Ir", "Ir", "Ir", "Ir", "Y", "Y", "Y", "Y", "Y", "Y", "Y", "Y"], "cartesian_positions_angstrom": [[-8.212, -0.665, -17.67], [-10.354, -5.02, -17.646], [-3.959, -2.86, -17.611], [-7.114, -3.985, -17.61], [-11.395, -1.764, -17.601], [-5.046, 0.33, -17.569], [-6.104, -7.147, -17.537], [-9.298, 2.461, -17.425], [-9.204, -2.836, -16.102], [-6.131, -1.848, -16.036], [-8.25, -6.021, -15.95], [-5.017, -5.042, -15.878], [-12.34, -3.844, -15.798], [-10.388, 0.291, -15.797], [-7.103, 1.357, -15.811], [-3.046, -0.746, -15.754], [-9.283, 2.51, -14.693], [-9.912, -4.707, -14.147], [-4.331, -2.957, -14.079], [-8.265, -1.058, -13.991], [-4.413, -6.599, -13.418], [-10.299, -2.472, -12.606], [-4.008, 0.47, -12.584], [-6.284, -2.014, -12.423], [-8.399, 0.862, -12.089], [-0.164, -0.466, -12.148], [-4.274, -4.488, -12.004], [-8.661, -5.317, -11.936], [-6.516, -4.2, -10.554], [-10.528, -0.08, -10.591], [-6.181, 0.08, -10.598], [-2.25, -0.044, -10.58], [-10.722, -4.271, -10.445], [-6.367, 2.104, -8.902], [-10.614, -2.14, -8.911], [-6.357, -6.445, -8.996], [-6.365, -2.047, -8.941], [-2.149, -2.13, -8.998], [-8.495, -6.372, -7.501], [-8.495, -2.124, -7.501], [-4.247, -6.372, -7.501], [-4.247, -2.124, -7.501], [-8.495, 2.124, -7.501], [-8.495, -4.248, -6.048], [-8.495, 0.0, -6.048], [-4.247, -4.248, -6.048], [-4.247, 0.0, -6.048], [0.0, 0.0, -6.048], [-10.618, -4.248, -4.501], [-10.618, 0.0, -4.501], [-6.371, -4.248, -4.501], [-6.371, 0.0, -4.501], [-2.124, 0.0, -4.501], [-6.371, 2.124, -2.952], [-10.618, -2.124, -2.952], [-6.371, -6.372, -2.952], [-6.371, -2.124, -2.952], [-2.124, -2.124, -2.952], [-8.495, -6.372, -1.5], [-8.495, -2.124, -1.5], [-4.247, -6.372, -1.5], [-4.247, -2.124, -1.5], [-8.495, 2.124, -1.5], [-8.495, -4.248, -0.047], [-8.495, 0.0, -0.047], [-4.247, -4.248, -0.047], [-4.247, 0.0, -0.047], [0.0, 0.0, -0.047], [-10.618, -4.248, 1.5], [-10.618, 0.0, 1.5], [-6.371, -4.248, 1.5], [-6.371, 0.0, 1.5], [-2.124, 0.0, 1.5], [-6.371, 2.124, 3.048], [-10.618, -2.124, 3.048], [-6.371, -6.372, 3.048], [-6.371, -2.124, 3.048], [-2.124, -2.124, 3.048], [-8.495, -6.372, 4.501], [-8.495, -2.124, 4.501], [-4.247, -6.372, 4.501], [-4.247, -2.124, 4.501], [-8.495, 2.124, 4.501], [-8.495, -4.248, 5.954], [-8.495, 0.0, 5.954], [-4.247, -4.248, 5.954], [-4.247, 0.0, 5.954], [0.0, 0.0, 5.954], [-10.618, -4.248, 7.501], [-10.618, 0.0, 7.501], [-6.371, -4.248, 7.501], [-6.371, 0.0, 7.501], [-2.124, 0.0, 7.501], [-6.285, 2.112, 9.076], [-10.743, -2.105, 9.004], [-6.348, -6.402, 9.144], [-6.307, -2.122, 8.994], [-2.242, -2.119, 9.059], [-8.546, -2.439, 10.276], [-8.528, 2.034, 10.384], [-4.329, -1.756, 10.538], [-4.209, 1.913, 10.596], [-4.177, -6.166, 10.636], [-8.385, -0.285, 11.413], [-4.509, -3.884, 11.847], [-8.448, -4.441, 11.901], [-4.231, 0.083, 12.707], [-11.658, -2.496, 13.009], [-8.843, 2.476, 13.034], [-6.538, -3.996, 13.651], [-10.388, -5.024, 13.673], [-2.972, -2.893, 13.821], [-5.678, -7.72, 13.714], [-7.858, -0.36, 13.912], [-5.642, -1.801, 15.516], [-8.813, -2.931, 15.547], [-7.613, -6.116, 15.556], [-4.495, -4.968, 15.607], [-2.476, -0.834, 15.829], [-6.589, 1.422, 15.775], [-9.811, 0.253, 15.879], [-12.059, -3.914, 15.855], [-6.668, -3.947, 17.325], [-4.544, 0.299, 17.39], [-10.899, -1.852, 17.429], [-8.768, 2.412, 17.455], [-5.642, -7.062, 17.464], [-7.657, -0.834, 17.429], [-3.562, -2.924, 17.475], [-9.756, -4.987, 17.417], [-5.603, -1.843, 19.193], [-2.418, -0.773, 19.26], [-7.712, -6.069, 19.199], [-4.543, -5.013, 19.219], [-9.837, 0.277, 19.272], [-6.64, 1.354, 19.238], [-11.959, -3.954, 19.266], [-8.762, -2.904, 19.195], [-7.713, -0.773, 20.996], [-4.531, 0.289, 20.984], [-9.839, -5.021, 20.996], [-6.654, -3.963, 20.999], [-3.462, -2.902, 21.009], [-8.775, 2.41, 20.994], [-5.594, -7.152, 21.005], [-10.898, -1.843, 20.997], [-5.593, -1.838, 22.739], [-2.406, -0.776, 22.756], [-7.717, -6.085, 22.757], [-4.528, -5.032, 22.758], [-9.834, 0.278, 22.764], [-6.651, 1.35, 22.758], [-11.959, -3.966, 22.774], [-8.775, -2.904, 22.76], [-7.717, -0.774, 24.524], [-4.534, 0.298, 24.507], [-9.843, -5.015, 24.522], [-6.659, -3.962, 24.514], [-3.458, -2.914, 24.522], [-8.77, 2.407, 24.522], [-5.587, -7.153, 24.53], [-10.894, -1.858, 24.534], [-5.591, -1.835, 26.216], [-2.402, -0.775, 26.24], [-7.734, -6.07, 26.297], [-4.53, -5.042, 26.264], [-9.828, 0.266, 26.28], [-6.65, 1.377, 26.302], [-11.952, -3.969, 26.343], [-8.788, -2.912, 26.326]]}}], "notes_on_the_results": {"notes": ["in cell 1 the two interfaces together are rich in the semiconductor's anions, as the search could choose among a face's endings and add atoms; a real contact with fewer to draw on could have another barrier", "at electron barriers under 0.10 eV the Fermi level is inside r²SCAN's own conduction band, whose electrons may hold the barrier up", "in its cell the two crystals have mixed, so the interface isn't abrupt: the barrier there is that of the mixed layer found, and not of the contact's own crystal and face, and the interface energy includes the heat of that reaction, as far as this thin cell and short search let it go", "the search could add or remove atoms at the chemical potentials given, as if from a reservoir, and the interface energy includes what that gained; had the two crystals been their only source, with pure elements left over or the alloy's proportions shifted, the same cells would give 0.64 J/m², or less if those elements reacted in turn", "along (001) this ordered alloy is a stack of pure planes, and the search tried only three of each face's four endings, so which parent compound's layer meets the contact, and a surplus of up to a plane, may come from that limit or from only a slight preference"]}, "run_times": ["structure search with the learned potential PET-MAD (170 atoms): 480 s on 16 vCPUs (Intel Xeon).", "r²SCAN relaxation in our DFT code (170 atoms): 344 s on 16 vCPUs (AMD EPYC).", "r²SCAN single point in our DFT code (170 atoms): 949 s on 60 vCPUs (Intel Xeon)."]}